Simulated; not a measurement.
{"formula": "Rh2Bi5", "space_group": "C2/c", "property": "plasma frequency and Fermi velocity", "method": {"name": "r²SCAN+rVV10", "program": "The DFT code and BoltzTraP2 26.3.1", "known_error": "In our tests on 28 metals, its plasma frequencies missed the measured ones by 13% in the median and were mostly too high, most of all in the magnets Fe and FeSn, at 1.7 and 2.6 times the measured."}, "notes": ["BoltzTraP2 interpolated the bands from 3775 irreducible k-points. The sums over the Fermi surface are at 300 K, without spin–orbit coupling. The plasma frequency is Drude's, unscreened. All electrons are taken to have one mean free path λ, which isn't calculated. Correlations that make electrons heavier are left out."], "values": {"plasma_frequency_eV": 3.24, "rms_fermi_velocity_1e5_m_per_s": 4.39, "resistivity_times_mean_free_path_1e-16_ohm_m2": 22.4, "lowest_plasma_frequency_eV": 2.78, "highest_plasma_frequency_eV": 3.85, "resistivity_times_mean_free_path_along_best_axis_1e-16_ohm_m2": 16.6, "resistivity_times_mean_free_path_along_worst_axis_1e-16_ohm_m2": 28.5}, "structure": {"cell": {"a": 15.115, "b": 6.843, "c": 6.818, "beta": 102.07}, "sites": [["Rh", "8f", 0.1093, 0.237, 0.0802], ["Bi", "4e", 0, 0.9524, 0.25], ["Bi", "8f", 0.0905, 0.3841, 0.4493], ["Bi", "8f", 0.2106, 0.103, 0.7878]], "relaxed_in": "r²SCAN+rVV10", "starting_structure": "a calculated one from the Alexandria database"}, "ground_state": {"method": "r²SCAN+rVV10", "program": "dft", "energy_above_hull_meV_per_atom": 110, "magnetic_order": "none"}, "notes_on_the_results": {"notes": ["The plasma frequency is 3.85 eV at 5° from the normal to the bc plane, 3.00 at 5° from c and 2.78 along b, with a root mean square of 3.24. On their own k-mesh, these sums have 0.52 states per eV and atom at the Fermi level.", "The resistivity times λ is 16.6 × 10⁻¹⁶ Ω m² at 5° from the normal to the bc plane, 26.0 at 5° from c and 28.5 along b, with a harmonic mean of 22.4."]}, "run_times": {"this_property": ["r²SCAN+rVV10 single point with band energies, 13 runs (14 atoms, 135 k-points): from 29 s (bands at 320 k-points) to 2.9 min (bands at 944 k-points) on 16 vCPUs, summing to 15 min.", "BoltzTraP2, band interpolation and Boltzmann transport, 4 runs (14 atoms, 6 bands): from 2 s (70 irreducible k-points) to 9 s (1,356 irreducible k-points) on 4 vCPUs (Intel Xeon), summing to 16 s.", "BoltzTraP2, band interpolation and Boltzmann transport (14 atoms, 6 bands, 3,775 irreducible k-points): 35 s on 32 vCPUs (AMD EPYC).", "Together these used 4.4 vCPU-hours."]}}